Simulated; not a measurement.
{"formula": "K2B2S7", "space_group": "C2/c", "property": "spin–orbit splittings at the band edges", "method": {"name": "r²SCAN with spin–orbit coupling", "program": "dft", "known_error": "In our tests on 11 semiconductors with no atom heavier than tellurium, r²SCAN's split-off energies were typically 5% under the measured ones (in Carrier and Wei, arXiv:cond-mat/0403409), while its gaps are usually too narrow, and its spin splittings have had only one test against measurement (Sakano et al., arXiv:1205.3005)."}, "notes": ["The bands, and so the gap, were made self-consistent with spin–orbit coupling, with no atom moved.", "The crystal has an inversion, which with time reversal keeps every level twofold, so no band's spins are split.", "Coordinates of k are in the reciprocal axes of the conventional cell.", "The remaining notes are on the crystal's structure and ground state.", "The gap in r²SCAN is typically 20 to 30% too narrow, by our tests."], "structure": {"cell": {"a": 14.943, "b": 6.846, "c": 11.811, "beta": 123.06}, "sites": [["K", "8f", 0.1012, 0.2307, 0.0228], ["B", "8f", 0.1164, 0.2756, 0.3512], ["S", "4e", 0, 0.4552, 0.25], ["S", "8f", 0.0773, 0.02, 0.2704], ["S", "8f", 0.1368, 0.2943, 0.5253], ["S", "8f", 0.2305, 0.3769, 0.3408]], "relaxed_in": "r²SCAN", "starting_structure": "a measured one from the Crystallography Open Database"}, "values": {"r²SCAN_gap_without_the_coupling_eV": 2.89, "r²SCAN_gap_with_the_coupling_eV": 2.89, "valence_top_at": "Γ", "conduction_bottom_at": "near k = (1, 0.28, 0)", "valence_spin_splitting_meV": 0, "valence_spin_splitting_coefficient_α_eV_Å": 0, "conduction_spin_splitting_meV": 0, "conduction_spin_splitting_coefficient_α_eV_Å": 0}, "ground_state": {"method": "r²SCAN", "program": "dft", "energy_above_hull_meV_per_atom": 0, "magnetic_order": "none"}, "notes_on_the_results": {"notes": ["Without the coupling, neither edge is a threefold level that lies clear of the other bands, so no split-off energy is given."]}, "run_times": {"this_property": ["r²SCAN+SOC single point with band energies (22 atoms, 24 k-points, with a search for the band edges over many further k-points): 17 s on 16 vCPUs (AMD EPYC)."]}}